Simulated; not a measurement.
{"formula": "Ca2YMg2", "space_group": "Cmmm", "property": "Bader charges", "method": {"name": "r²SCAN, with Bader's analysis of the density", "program": "our DFT code", "known_error": "In our tests on over 100 crystals, our DFT code's and VASP's mean charges of an element differed by 0.01 e in the median, and by about 0.3 e at most, in perchlorates, where our DFT code's match a calculation with all the electrons."}, "notes": ["A Bader charge is not an oxidation state: in a salt it's usually smaller, and in an alloy it also counts how the atoms share the space.", "Our own script averages the atoms' charges, and gives any maximum of the density on a bond between two like atoms of a non-metal or metalloid to those atoms.", "Electrons between the atoms, as in an electride, count as an atom's unless the density has a maximum there.", "The remaining notes are on the crystal's structure and ground state.", "r²SCAN can give a metal moments that are too large, or that the real one lacks, and can choose the wrong order."], "caution": "The crystal's structure or ground state is in some doubt; see the notes after the results.", "values": {"mean_charges_e": {"Ca": 0.9, "Y": 0.89, "Mg": -1.35}, "mean_basin_volumes_Å3": {"Ca": 26.6, "Y": 25.1, "Mg": 42.9}}, "structure": {"cell": {"a": 3.949, "b": 22.303, "c": 3.726}, "sites": [["Ca", "4i", 0, 0.1762, 0], ["Y", "2a", 0, 0, 0], ["Mg", "4j", 0, 0.4168, 0.5]], "relaxed_in": "r²SCAN", "starting_structure": "a calculated one from the Alexandria database"}, "ground_state": {"method": "r²SCAN", "program": "our DFT code", "energy_above_hull_meV_per_atom": 66, "magnetic_order": "ferromagnetic", "kind_of_order_is_decided_in_this_method": false}, "notes_on_the_results": {"notes": ["The remaining notes are on the crystal's structure and ground state.", "The magnetic order is undecided, since the lowest states are too close to rank with confidence."]}, "run_times": {"this_property": ["Our DFT code, r²SCAN single point with Bader charges (5 atoms, 640 k-points, spin-polarised): 64 s on 4 vCPUs (AMD EPYC)."]}}